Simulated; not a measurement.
{"formula": "MgTe2F10", "space_group": "Ibam", "property": "refractive index and optical absorption", "method": {"name": "r²SCAN+rVV10 by independent particles, moved to HSE06's gap, without excitons, local fields, phonons or spin–orbit coupling", "program": "dft", "known_error": "In our tests on 54 crystals with direct gaps over 1.2 eV, it missed the refractive index measured below the gap by 3% on average, while Abbe numbers were about a quarter too high, and absorption near the edge was often only half the measured."}, "notes": ["Local fields would lower the index and the absorption most for light polarised perpendicular to its chains. If p, d or f levels of Te form a band edge, spin–orbit coupling mixes them, which can brighten a weak or forbidden transition, though not one that parity forbids, and can shrink the spread between polarisations.", "The onsets rest on HSE06's gap, which is too narrow in such halides, and leave out excitons, which lower a real edge and so take back part of that error. In our tests on five, that gap lay from 1.5 eV under the measured edge of absorption to 0.3 above it.", "The remaining notes are on the crystal's structure and ground state.", "The gap of a halide in r²SCAN+rVV10 is typically 25 to 35% too narrow, by our tests."], "caution": "Some of these results are doubtful; see the notes after them.", "structure": {"cell": {"a": 4.365, "b": 17.076, "c": 9.415}, "sites": [["Mg", "4a", 0, 0, 0.25], ["Te", "8j", 0.0717, 0.3521, 0], ["F", "8j", 0.2245, 0.5674, 0], ["F", "16k", 0.2052, 0.3075, 0.364], ["F", "16k", 0.2354, 0.429, 0.1554]], "relaxed_in": "r²SCAN+rVV10", "starting_structure": "a guess, made by putting other elements into another crystal's structure, and relaxing or resizing it with learned potentials"}, "values": {"refractive_index_at_long_wavelengths": 1.6, "electronic_permittivity": 2.57, "refractive_index_at_589_nm": 1.62, "refractive_index_at_589_nm_by_polarisation": {"along a": 1.59, "along b": 1.63, "along c": 1.64}, "birefringence_at_long_wavelengths": 0.053, "birefringence_at_589_nm": 0.058, "abbe_number": 49, "onset_of_direct_absorption_at_1_per_μm_eV": 7.01, "onset_above_band_gap_eV": 0.31, "onset_of_direct_absorption_at_10_per_μm_eV": 7.09, "direct_absorption_at_589_nm_per_μm": 0, "efficiency_of_an_ideal_solar_cell_0.5_μm_thick_by_direct_absorption_percent": 0.0}, "ground_state": {"method": "r²SCAN+rVV10", "program": "dft", "energy_above_hull_meV_per_atom": 55, "magnetic_order": "none"}, "notes_on_the_results": {"notes": ["Every transition is moved up by 1.00 eV, which makes the least direct gap 6.94 eV, as in HSE06. The band gap in HSE06 is 6.70 eV, and without phonons nothing is absorbed between the two.", "The transition across r²SCAN+rVV10's least direct gap, at Γ, is forbidden or nearly so: its Kane energy 2|p|²/m is under 0.01 eV. The first transition at that point whose mean Kane energy is 1 eV or more lies 0.08 eV higher.", "Some polarisation reaches 1 per μm at 7.00 eV, and at 7.20 eV all of them do, a spread of 0.20 eV. By axis, it is first reached at 7.20 eV along a, 7.00 eV along b and 7.01 eV along c.", "Up to 14 eV, the mean ε₂, smoothed by 0.1 eV, has 5 peaks, of which the lowest in energy and the most prominent are 4.0 at 7.5 eV, 3.4 at 8.8 eV, 2.3 at 10.3 eV and 2.3 at 12.1 eV.", "Spin–orbit coupling, which is left out, narrows the least direct gap by 0.08 eV, and may move the onsets by as much.", "The remaining notes are on the crystal's structure and ground state.", "The crystal's relaxation began in space group C2/c with 26 atoms in the primitive cell, and ended within 0.03 Å of the higher symmetry of space group Ibam."]}, "run_times": {"this_property": ["HSE06 single point with band energies (26 atoms, 20 k-points, bands at 5 k-points): 16 s on 16 vCPUs (AMD EPYC).", "r²SCAN+rVV10 single point with independent-particle optics (26 atoms, 60 k-points, 194 bands, k·p interpolation between the k-points): 32 s on 16 vCPUs (AMD EPYC).", "r²SCAN+rVV10 single point with independent-particle optics (26 atoms, 60 k-points, 1 k-point for the optics, 53 empty bands): 22 s on 16 vCPUs (AMD EPYC).", "Together these used 19 vCPU-minutes."]}}